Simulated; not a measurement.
{"stack_from_the_bottom_up": "B2 RuSi(110) | about 3 O atoms per nm² | B2 RuSi(110)", "subject": "The electrical resistance and the adhesion of a join that holds foreign atoms, such as an etch, a precursor or the air leaves, as at the floor of a via in a chip's wiring.", "series": ["Conductors on both sides of about 3 O atoms per nm² (what changes is the conductor)", "O between two crystals of B2 RuSi(110) (what changes is its amount)"], "method": {"structure": "Plane-wave PAW r²SCAN in our DFT code, at 0 K, with a smooth cutoff centred on 540 eV and no spin–orbit coupling. The slab has 98 atoms and 60 Å², with vacuum beyond it and a dipole correction. Its crystals share one plane lattice, at which each bulk was relaxed along the normal. Each lead's outer planes keep that bulk's spacing, and the upper ones move as one block. The rest was relaxed with 12 k-points in the plane and 0.2 eV of Gaussian smearing, without spin.", "search": "The learned potentials PET-MAD-XS and PET-MAD proposed forms, in 2,025 relaxations and short anneals. Those varied each crystal's translation and twin, the foreign atoms' places, those of a compound's unlike atoms, and the number of each lead's atoms at its face (by whole formula units), which come from or go to its bulk. The first, independent searches ended 0.00, 0.08, 0.11 and 0.12 J/m² over PET-MAD's lowest, and others went on from their forms, so a lower one may well exist. r²SCAN relaxed 13 forms, and the lowest that kept both leads' crystals whole is given. The faces, their orientation and the repeat were chosen, and the foreign atoms were kept at the join and from forming a gas's molecules, so their loss wasn't tried.", "resistance": "Landauer transmission at zero bias between two semi-infinite perfect crystals, from plane-wave PAW DFT in our DFT code, in r²SCAN, PBEsol and LAK (the meta-GGA of Lebeda, Aschebrock and Kümmel), all on one structure. The junction's potential comes from a slab of 198 atoms, with about 15 Å or more of each crystal, k-points that span 38 Å or more, a Gaussian smearing of 0.1 eV and no search for lower electronic states. Each crystal's potential comes from a bulk run of its own. The plane waves fade out smoothly around 540 eV in r²SCAN, 510 eV in PBEsol and 570 eV in LAK. The conductance per area, G, is averaged over the electrons' energies at 300 K, with the atoms at rest, and is summed over 86 inequivalent k-points in r²SCAN, on a fixed mesh of 14×12. With G₁ and G₂ the perfect crystals' ballistic conductances, the specific resistance is 1/G − (1/G₁ + 1/G₂)/2, a formula that takes the arriving electrons' directions to be randomised. 1 fΩ m² is 10⁻¹⁵ Ω m².", "adhesion": "The work of separation is the least that was found for a cut at the join, with the foreign atoms free to take any place on either face, so a fast crack may need more. The leads' atoms only relax after each such move, though that can rebuild a face. None comes from or goes to the bulk on parting, so the faces keep any vacancies of the join. The potentials relaxed 755 partings, and r²SCAN their best 6. Those came from two independent searches, whose works agreed within 0.01 J/m². They tried other places for the foreign atoms only in cuts that ran among them or within about a plane of the nearest, though then from any depth, and only relaxed the other cuts. Each half keeps the stack's plane lattice, and was shaken and relaxed by r²SCAN, with no other search for reconstructions. The energies are single points with 30 k-points and 0.15 eV of smearing, extrapolated to none, each with a search for lower electronic states, which tries other magnetic orders in r²SCAN only. PBEsol and RPBE use r²SCAN's structures, scaled evenly to their own mean volume of the two leads."}, "checks_and_errors": {"resistance": "This method missed its lab check. On sharp joins of 27 pairs of elemental metals, the main method differed from the resistances measured in cold, mostly sputtered multilayers by a factor of 1.8 on average, with 16 too high, and several off by over threefold. A magnet counted by a quarter of the sum of its two spins' resistances. Without the 4 pairs that mix most in those samples the mean factor was 1.6. Where two pairs' measurements differ by over 75%, it ordered them rightly 83% of the time. Through a layer of h-BN it was many orders of magnitude under the one measurement, whose transferred sheet may not have been in clean contact. We found no usable measurement for a conducting liner, a residue or a compound's join. As a second code, SIESTA with TBtrans repeated 88 of our smaller junctions in PBEsol, on the same structures and by the same formula. Of those, 53 had a liner or residue, and 81 were drawn at random. It gave no result on 2 more. It hadn't finished 2 more. Our DFT code's whole resistance differed from SIESTA's by a median 1.9%, and by at most 17%.", "adhesion": "Works of adhesion missed our lab check, on 12 similar pairs, nearly all with Cu. Clean cells at 0 K differed from the measurements, most of which were made hot, by 99% of their size on average (10 too high).", "our_tests_of_these_stacks": "In 12 stacks, longer leads with refined k-points moved the resistance by under 4%, but by 9% through graphene. In eight, denser k-points moved the work by under 1%. The structure is far less sure. Nearly tied forms have differed twofold in resistance. In ten such joins a repeat of 1.6 to 2 times the area, with nearly the same amount, changed the resistance by a median 11% and by up to 33%. It changed the work by a median 11% and by up to 43%, except that the weakest join's doubled. Those changes include any misses of the searches. In 12 drawn at random, a search of twice the effort from another seed ended over 0.01 J/m² lower twice and higher twice, by up to 0.09 J/m² (about 4% of a typical work). ", "limits": "A join with foreign atoms is in the lowest form that was found with the conductors' faces free to rearrange, and not as a process would leave it. Leads of one conductor are aligned or twinned, so their clean join has no ordinary grain boundary and little or no resistance, whereas two conductors' has its own. The repeat is too small for wide islands. Semilocal functionals can make an oxide or a halide conduct too well."}, "layers_in_r²SCAN": {"lower RuSi": {"crystal": "CsCl type", "surface_cells": 5, "principal_strains_in_the_plane_percent": [0.0, 0.0], "strain_along_the_normal_percent": 0.0}, "O": {"atoms": {"O": 2}, "atoms_per_nm2": 3.3, "range_of_their_heights_A": 1.65}, "upper RuSi": {"crystal": "CsCl type", "surface_cells": 5, "principal_strains_in_the_plane_percent": [0.0, 0.0], "strain_along_the_normal_percent": 0.0, "least_angle_between_its_closest_rows_and_those_of_the_crystal_below_deg": 0}, "the_conductor's_atoms_at_the_join_beyond_two_perfect_faces": -4}, "resistance": {"by_method": {"r²SCAN": {"specific_resistance_fOhm_m2": 3.29, "conductance_per_fOhm_m2": 0.1781, "perfect_crystal's_ballistic_conductance_per_fOhm_m2": 0.429, "percent_of_channels_reflected": 58.5, "change_in_the_resistance_on_every_other_k_point_percent": -5.1}, "PBEsol": {"specific_resistance_fOhm_m2": 3.02, "conductance_per_fOhm_m2": 0.1904, "perfect_crystal's_ballistic_conductance_per_fOhm_m2": 0.448, "percent_of_channels_reflected": 57.5, "program's_estimate_of_the_k_sum's_error_in_the_conductance_percent": 0.7}, "LAK": {"specific_resistance_fOhm_m2": 3.32, "conductance_per_fOhm_m2": 0.1777, "perfect_crystal's_ballistic_conductance_per_fOhm_m2": 0.433, "percent_of_channels_reflected": 58.9, "change_in_the_resistance_on_every_other_k_point_percent": -2.2}}, "range_across_methods_as_percent_of_their_mean": 9.1, "what_it_adds_to_a_via_of_10_by_10_nm_in_r²SCAN_ohm": 32.9}, "adhesion": {"the weakest cut": {"work_of_separation_J_m2": {"r²SCAN": 3.38, "PBEsol": 3.56, "RPBE": 2.58}, "O_atoms_on_each_half": {"lower": 1, "upper": 1}, "outer_layers_of_each_relaxed_half_ending_at_its_face": {"lower": "5 Ru + 5 Si / 4 Ru + 4 Si / 1 O", "upper": "5 Ru + 5 Si / 4 Ru + 4 Si / 1 O"}, "work_functions_of_the_parted_faces_in_r²SCAN_eV": {"lower half": 5.07, "upper half": 5.07}}}, "the_last_work_in_two_codes_by_r²SCAN_on_the_relaxation's_k_points_J_m2": {"VASP": 3.41, "our DFT code": 3.4}, "other_low_forms": [{"r²SCAN_energy_over_the_given_form_J_m2": 0.084, "r²SCAN_specific_resistance_fOhm_m2": 3.26}, {"r²SCAN_energy_over_the_given_form_J_m2": 0.122, "r²SCAN_specific_resistance_fOhm_m2": 3.43}], "with_copper_for_comparison": {"Cu(111) | about 3 O atoms per nm² | Cu(111)": {"specific_resistance_fOhm_m2": {"r²SCAN": 0.345, "PBEsol": 0.337, "LAK": 0.352}, "work_of_separation_J_m2": {"r²SCAN": 2.54, "PBEsol": 2.65, "RPBE": 1.66}}}, "bonds_and_charges_in_r²SCAN": {"O": {"its_atoms": {"O": {"atoms": 2, "mean_bader_charge_e": -1.6}}, "their_neighbours": {"O-O": {"shortest_A": 2.34}, "O-Si": {"shortest_A": 1.72, "within_2.12_A": {"for_each_atom": 2.0, "mean_A": 1.72}}, "O-Ru": {"shortest_A": 2.3, "within_2.53_A": {"for_each_atom": 2.0, "mean_A": 2.31}}}, "the_leads'_atoms_within_its_range_of_heights": {"Si": {"atoms": 2, "mean_bader_charge_e": 2.08}}, "the_leads'_atoms_that_it_touches_beyond_that_range": {"Ru": {"atoms": 4, "mean_bader_charge_e": -0.6}}}, "the leads' deeper relaxed planes": {"lower RuSi": {"Ru": {"atoms": 9, "mean_bader_charge_e": -0.78}, "Si": {"atoms": 10, "mean_bader_charge_e": 0.81}}, "upper RuSi": {"Si": {"atoms": 10, "mean_bader_charge_e": 0.81}, "Ru": {"atoms": 9, "mean_bader_charge_e": -0.78}}}, "net_bader_charge_e_per_nm2": {"O": -5.3}}, "notes": ["From the bottom up, the repeat's layers of atoms around the O are 5 Ru + 5 Si / 4 Ru + 3 Si + 1 O / 2 Si / 4 Ru + 3 Si + 1 O / 5 Ru + 5 Si, with 2.1, 1.0, 1.0 and 2.1 Å between their mean heights. The plane there that the fewest bonds between the leads' atoms cross has 73% as many as in the lower crystal, counting a bond as fading from 2.6 to 2.9 Å.", "On parting, 2 Si of the leads moved by over 1 Å (up to 1.6), and the work includes whatever that rebuilding gains."], "structure": {"about": "The relaxed slab. Its first 20 atoms and its next 20 are perfect crystal, which the lower and the upper lead continue.", "cell_A": [[7.1371, 0.0, 0.0], [2.379, 8.4111, 0.0], [0.0, 0.0, 32.0]], "atoms_A": [["Ru", 2.379, 0.841, 8.56], ["Ru", 4.758, 4.206, 8.56], ["Ru", 7.137, 7.57, 8.56], ["Ru", 7.137, 2.523, 8.56], ["Ru", 2.379, 5.888, 8.56], ["Si", 4.758, 1.682, 8.56], ["Si", 7.137, 5.047, 8.56], ["Si", 0.0, 0.0, 8.56], ["Si", 2.379, 3.364, 8.56], ["Si", 4.758, 6.729, 8.56], ["Ru", 3.569, 7.57, 6.5], ["Ru", 3.569, 2.523, 6.5], ["Ru", 5.948, 5.888, 6.5], ["Ru", 5.948, 0.841, 6.5], ["Ru", 1.19, 4.206, 6.5], ["Si", 3.569, 0.0, 6.5], ["Si", 5.948, 3.364, 6.5], ["Si", 8.327, 6.729, 6.5], ["Si", 1.19, 1.682, 6.5], ["Si", 3.569, 5.047, 6.5], ["Si", 8.317, 6.718, 22.887], ["Si", 1.18, 1.671, 22.887], ["Si", 3.559, 5.035, 22.887], ["Si", 5.938, 8.4, 22.887], ["Si", 5.938, 3.353, 22.887], ["Ru", 5.938, 5.877, 22.887], ["Ru", 5.938, 0.83, 22.887], ["Ru", 1.18, 4.194, 22.887], ["Ru", 3.559, 7.559, 22.887], ["Ru", 3.559, 2.512, 22.887], ["Si", 2.37, 8.4, 24.947], ["Si", 2.37, 3.353, 24.947], ["Si", 4.749, 6.718, 24.947], ["Si", 4.749, 1.671, 24.947], ["Si", 7.128, 5.035, 24.947], ["Ru", 7.128, 7.559, 24.947], ["Ru", 7.128, 2.512, 24.947], ["Ru", 2.37, 5.877, 24.947], ["Ru", 2.37, 0.83, 24.947], ["Ru", 4.749, 4.194, 24.947], ["Ru", 5.918, 5.828, 14.676], ["Ru", 1.185, 4.127, 14.676], ["Ru", 3.611, 7.594, 14.671], ["Ru", 3.568, 2.595, 14.663], ["Si", 8.758, 7.675, 15.706], ["Si", 1.216, 1.641, 14.716], ["Si", 3.547, 5.09, 14.698], ["Si", 5.91, 3.378, 14.741], ["Ru", 4.779, 4.196, 12.64], ["Ru", 7.129, 7.556, 12.606], ["Ru", 7.079, 2.461, 12.687], ["Ru", 2.406, 5.865, 12.607], ["Ru", 2.361, 0.877, 12.605], ["Si", 7.19, 5.041, 12.716], ["Si", 2.375, 8.382, 12.721], ["Si", 2.375, 3.364, 12.658], ["Si", 4.742, 6.775, 12.677], ["Si", 4.738, 1.66, 12.718], ["Ru", 3.579, 2.539, 10.587], ["Ru", 5.952, 5.892, 10.591], ["Ru", 5.952, 0.844, 10.595], ["Ru", 8.305, 4.186, 10.613], ["Ru", 3.568, 7.571, 10.589], ["Si", 5.94, 3.362, 10.62], ["Si", 8.313, 6.748, 10.636], ["Si", 1.196, 1.666, 10.632], ["Si", 3.567, 5.057, 10.635], ["Si", 3.589, -0.002, 10.635], ["Si", 4.318, 0.725, 15.741], ["Si", 7.166, 5.022, 16.706], ["Si", 2.391, 3.31, 16.749], ["Si", 4.723, 6.759, 16.731], ["Ru", 2.328, 0.806, 16.776], ["Ru", 4.754, 4.272, 16.771], ["Ru", 7.157, 2.572, 16.771], ["Ru", 2.37, 5.804, 16.784], ["Si", 5.886, 3.359, 18.731], ["Si", 8.338, 6.74, 18.729], ["Si", 1.196, 1.624, 18.77], ["Si", 3.564, 5.036, 18.789], ["Si", 3.563, 0.018, 18.726], ["Ru", 3.533, 2.535, 18.84], ["Ru", 5.996, 5.939, 18.76], ["Ru", 5.947, 0.843, 18.841], ["Ru", 8.297, 4.204, 18.807], ["Ru", 3.578, 7.523, 18.842], ["Si", 7.135, 5.038, 20.827], ["Si", 9.486, 8.402, 20.812], ["Si", 2.371, 3.343, 20.812], ["Si", 4.743, 6.734, 20.815], ["Si", 4.763, 1.651, 20.811], ["Ru", 4.771, 4.214, 20.834], ["Ru", 7.123, 7.556, 20.852], ["Ru", 7.123, 2.507, 20.856], ["Ru", 2.359, 5.861, 20.86], ["Ru", 2.37, 0.829, 20.858], ["O", 5.831, 0.67, 16.55], ["O", 7.245, 7.73, 14.897]]}, "run_times": ["r²SCAN relaxation of a bulk crystal, in our DFT code (2 atoms): 9 s on 16 vCPUs (Intel Xeon).", "r²SCAN relaxation of the bulk crystals on their common plane lattice, in our DFT code (2 atoms): 10 s on 16 vCPUs (AMD EPYC).", "search for the stack's forms with the learned potentials PET-MAD-XS and PET-MAD, 7 runs (98 to 100 atoms): 904 to 2,742 s each on 16 vCPUs (AMD EPYC, Intel Xeon).", "r²SCAN relaxation of the stack, in our DFT code, 13 runs (96 to 100 atoms): 266 to 831 s each on 16 vCPUs (AMD EPYC, Intel Xeon).", "r²SCAN single point of a strained bulk crystal, in our DFT code (2 atoms): 46 s on 16 vCPUs (Intel Xeon).", "r²SCAN single point, in our DFT code, 5 runs (49 to 98 atoms): 677 to 1,672 s each on 16 vCPUs (AMD EPYC, Intel Xeon, Intel Xeon 6975P-C).", "search for the weakest cut with the learned potentials PET-MAD-XS and PET-MAD, 2 runs (98 atoms): 256 to 303 s each on 16 vCPUs (AMD EPYC).", "r²SCAN relaxation of one of the parted halves, in our DFT code, 12 runs (48 to 50 atoms): 81 to 434 s each on 16 vCPUs (Intel Xeon).", "PBEsol relaxation of a bulk crystal, in our DFT code (2 atoms): 11 s on 16 vCPUs (Intel Xeon).", "PBEsol single point, in our DFT code, 3 runs (49 to 98 atoms): 263 to 642 s each on 16 vCPUs (AMD EPYC, AMD EPYC 9755).", "RPBE relaxation of a bulk crystal, in our DFT code (2 atoms): 19 s on 16 vCPUs (AMD EPYC).", "RPBE single point, in our DFT code, 3 runs (49 to 98 atoms): 165 to 655 s each on 16 vCPUs (AMD EPYC, AMD EPYC 9755, Intel Xeon 6975P-C).", "r²SCAN transmission in our DFT code, 3 runs (198 atoms): 75 to 98 s each on one H100.", "PBEsol transmission in our DFT code, 2 runs (198 atoms): 76 to 586 s each on one H100.", "LAK transmission in our DFT code (198 atoms): 82 s on one H100."]}